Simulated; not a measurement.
{"material": "amorphous SiO₂/largely crystalline HfO₂ with an oxide layer of 75% La and 25% P", "family": "dipole layers between amorphous silica and largely crystalline hafnia", "design": {"dopant": "La", "codopant": "P", "share": 25}, "added_cations_1e14_per_cm2": {"La": 5.44, "P": 1.81}, "method": "Learned potentials made this structure. NEP89 quenched the two films, and PET-MAD relaxed them, and then, with every mass set to 25 u, melted the middle of the stack at 5000 K, held it at 3200 K for 4.5 ps, cooled it to 1400 K in 9 ps and then to 100 K, and relaxed it. r²SCAN at 500 eV (PAW, Γ point, dipole correction) then relaxed it for up to 12 steps, towards 0.12 eV/Å. Atoms tagged 0 stayed where the potentials put them, and those tagged 2 moved as one body. The undoped stacks' and crystalline oxides' values were calculated beforehand in the DFT code, with the same PAW files. A threshold shift is the vacuum step of a blank, which is the same stack with a layer of HfO₂, less this stack's. In trials with P alone, no chain of bonds joined the silica to the hafnia in 3 of 16 cells. The shift of such a cell is that of two separate faces with the oxide between them, and not of a bonded gate stack.", "check_against_measurements": "This method missed its check: for six elements, differences between mean shifts were 0.32 V off, where 0.25 was allowed and predicting no change gives 0.44. That supports a large change's direction, and not its size. The other quantities are unchecked. No measured shift was compared for P.", "limits": "There is no silicon channel, gate metal or fixed charge, and the layer was put at the interface by hand. The potentials have no explicit long-range electrostatics. PET-MAD's energies favour large dipoles more than r²SCAN's do, so it probably exaggerates differences between layers. The slab's free faces can set its gap. The melt's height is fixed by an assumed volume for each oxide, which the added thickness mostly repeats.", "note": "This is one small glass. Its step scatters from glass to glass by 0.6 to 1.2 V, depending on the layer, so only the mean of many is a prediction. A state's shares are as the DFT code divides it among the atoms, and another division would give other shares.", "zero_of_the_shifts": "The blank only adds HfO₂ to HfO₂, which should shift nothing, yet its vacuum step lies 0.26 ± 0.05 V from that of the stack with no layer, for an unknown cause. So the zero of these shifts is unsure by about that much, and those from the blank were mostly more negative than the measured ones.", "threshold_shift_of_all_cells_V": {"mean": -0.515, "standard_error": 0.074, "cells": 128, "mean_from_the_stack_with_no_layer": -0.25}, "r2SCAN": {"vacuum_step_hafnia_less_silica_eV": -1.062, "slab_gap_eV": 4.208, "highest_filled_state_shares": {"O": 0.95, "Si": 0.0, "Hf": 0.02, "La": 0.02, "P": 0.0}, "lowest_empty_state_shares": {"O": 0.39, "Si": 0.0, "Hf": 0.6, "La": 0.0, "P": 0.0}, "threshold_shift_V": 0.008, "largest_force_left_eV_per_angstrom": 0.101, "dopants": {"La": {"effective_coordination_number": 5.21, "oxygen_bond_angstrom": 2.426, "share_of_its_oxygens_on_Si": 0.12, "share_of_its_oxygens_on_Hf": 0.64}, "P": {"effective_coordination_number": 3.94, "oxygen_bond_angstrom": 1.542, "share_of_its_oxygens_on_Si": 0.0, "share_of_its_oxygens_on_Hf": 0.38}}, "Si_O_Si_bridges": 46, "oxygens_on_one_Si": 4, "O_O_bonds": 0}, "structure_from_the_learned_potentials": {"cell_angstrom": [10.5, 10.5, 30.0], "elements": "O Si O O O Si Si Si Si O O Si O O Si O O Si O O O Si O O O O O Si Si Si O O O O O Si O Si O Si O O O Si Si O O O Si Si O O Si O Si O O O O O O Si O O Si O O O O O O Si Hf O O Hf O Hf O Hf O O Hf O Hf O O O O O Hf Hf Hf O O Hf O O O Hf O Hf O Hf O O O O Hf Hf Hf Hf O Hf O O O Hf O O O O O Hf O Hf O O O O Hf O O O O Hf O O O O O Hf O O O O La La O O O O P La O La O O P O O O O O La La", "tags": "0001011010000111101011011110001101000101110000011001111010000110010101112222112111222211111122212211222211112211122221122121221111122111212222111111111111111111111111", "positions_angstrom": [[9.705, 2.914, 5.467], [5.353, 4.503, 6.878], [2.316, 9.972, 5.992], [5.996, 3.755, 10.816], [0.91, 6.389, 7.807], [8.326, 5.863, 12.252], [4.972, 9.336, 11.531], [0.956, 6.766, 6.208], [2.736, 7.388, 11.525], [6.154, 0.969, 8.073], [7.594, 1.298, 5.905], [10.492, 2.656, 8.617], [0.578, 3.699, 7.522], [7.805, 8.516, 10.503], [4.795, 2.617, 11.154], [1.734, 7.296, 10.236], [1.791, 10.238, 10.748], [9.18, 1.547, 6.244], [5.43, 10.021, 10.156], [6.654, 5.392, 6.498], [1.057, 4.199, 11.989], [2.223, 9.991, 12.342], [1.204, 1.643, 8.995], [1.571, 0.231, 13.57], [8.5, 7.405, 12.802], [5.511, 1.842, 12.351], [9.084, 4.329, 12.409], [7.882, 5.614, 7.504], [3.874, 9.891, 6.528], [2.011, 6.292, 8.993], [2.038, 8.369, 12.587], [6.249, 6.321, 10.017], [5.508, 2.968, 6.361], [3.0, 5.888, 12.052], [10.183, 0.298, 5.894], [0.75, 9.684, 6.457], [4.953, 0.424, 5.826], [7.684, 7.094, 9.782], [9.308, 1.839, 7.842], [2.454, 4.565, 11.307], [9.814, 0.236, 10.125], [3.475, 3.384, 11.619], [0.666, 5.363, 5.385], [6.073, 1.426, 6.508], [3.725, 6.947, 6.69], [9.153, 5.271, 6.659], [5.13, 4.514, 8.499], [2.242, 4.841, 9.706], [10.225, 3.418, 11.582], [10.303, 4.247, 6.2], [4.221, 5.457, 6.233], [10.01, 3.412, 9.973], [0.813, 0.12, 9.479], [7.934, 1.858, 11.387], [6.284, 4.754, 9.571], [3.804, 10.355, 8.092], [10.312, 1.896, 12.137], [2.442, 7.147, 5.754], [4.506, 8.368, 6.453], [0.769, 9.697, 8.09], [0.193, 8.203, 5.991], [7.882, 8.783, 12.138], [6.3, 9.136, 12.464], [7.91, 7.113, 8.154], [4.909, 0.551, 9.042], [4.207, 7.966, 11.167], [7.689, 4.542, 8.725], [4.367, 1.846, 9.816], [3.37, 6.848, 8.287], [3.882, 10.214, 12.386], [8.649, 6.091, 10.665], [9.177, 0.868, 11.497], [0.823, 6.566, 24.176], [0.815, 2.564, 22.608], [0.823, 5.089, 22.792], [4.321, 1.312, 24.189], [9.701, 9.033, 21.019], [2.506, 10.107, 18.944], [2.573, 5.416, 24.609], [0.593, 2.614, 20.512], [4.371, 3.694, 18.907], [6.684, 6.47, 19.687], [6.07, 3.975, 23.082], [6.073, 0.164, 24.615], [0.819, 1.309, 24.188], [7.819, 10.343, 22.794], [1.105, 0.895, 19.66], [2.525, 3.504, 20.833], [2.588, 8.931, 20.835], [7.707, 8.017, 16.802], [6.002, 4.95, 18.613], [4.559, 2.45, 20.464], [7.822, 6.565, 24.179], [4.318, 7.813, 22.601], [0.821, 10.344, 22.787], [7.114, 3.12, 12.866], [2.57, 2.606, 24.563], [7.816, 2.565, 22.603], [6.372, 5.098, 16.694], [9.719, 10.336, 19.236], [6.074, 7.855, 24.556], [7.82, 1.314, 24.187], [4.322, 10.34, 22.8], [2.571, 3.974, 23.087], [9.567, 3.861, 21.008], [4.241, 6.203, 18.775], [2.5, 10.118, 16.969], [5.959, 8.762, 20.923], [6.071, 9.227, 23.084], [9.57, 9.23, 23.073], [5.66, 5.433, 14.876], [2.652, 4.983, 19.193], [9.428, 0.529, 17.398], [4.322, 6.56, 24.184], [2.565, 7.858, 24.554], [9.564, 2.61, 24.565], [7.817, 7.815, 22.594], [0.847, 7.542, 20.387], [1.434, 6.53, 18.582], [9.572, 5.42, 24.606], [4.32, 5.089, 22.793], [8.846, 10.046, 12.418], [9.572, 7.86, 24.544], [4.259, 7.628, 20.398], [4.318, 2.561, 22.604], [2.57, 9.226, 23.079], [7.864, 2.069, 14.341], [3.909, 0.916, 19.419], [0.754, 8.078, 16.045], [7.987, 9.291, 19.133], [7.892, 7.83, 20.483], [9.572, 0.166, 24.604], [6.071, 5.414, 24.607], [9.542, 6.769, 19.838], [2.583, 6.315, 20.784], [7.783, 2.83, 20.481], [2.566, 0.163, 24.608], [6.33, 1.442, 20.193], [7.821, 5.092, 22.791], [0.823, 7.814, 22.59], [6.068, 2.606, 24.558], [9.569, 3.977, 23.088], [6.047, 3.912, 20.961], [0.678, 8.943, 18.848], [9.273, 1.468, 20.298], [0.708, 2.465, 16.467], [2.992, 7.527, 16.662], [9.802, 6.983, 17.362], [3.938, 6.176, 15.212], [4.075, 8.751, 18.741], [6.373, 1.33, 16.763], [0.858, 3.649, 18.756], [0.872, 3.81, 17.142], [8.338, 2.517, 16.598], [5.675, 3.516, 14.294], [0.648, 10.404, 15.654], [5.444, 9.034, 16.161], [7.463, 9.626, 14.869], [6.82, 8.462, 15.643], [7.594, 3.632, 18.67], [10.118, 4.647, 16.792], [2.202, 4.556, 17.02], [6.976, 5.289, 12.943], [6.561, 7.264, 14.727], [5.738, 0.766, 14.688], [5.968, 10.276, 18.438]]}, "structure_after_r2SCAN": {"cell_angstrom": [10.5, 10.5, 30.0], "elements": "O Si O O O Si Si Si Si O O Si O O Si O O Si O O O Si O O O O O Si Si Si O O O O O Si O Si O Si O O O Si Si O O O Si Si O O Si O Si O O O O O O Si O O Si O O O O O O Si Hf O O Hf O Hf O Hf O O Hf O Hf O O O O O Hf Hf Hf O O Hf O O O Hf O Hf O Hf O O O O Hf Hf Hf Hf O Hf O O O Hf O O O O O Hf O Hf O O O O Hf O O O O Hf O O O O O Hf O O O O La La O O O O P La O La O O P O O O O O La La", "tags": "0001011010000111101011011110001101000101110000011001111010000110010101112222112111222211111122212211222211112211122221122121221111122111212222111111111111111111111111", "positions_angstrom": [[9.705, 2.914, 5.467], [5.353, 4.503, 6.878], [2.316, 9.972, 5.992], [5.962, 3.766, 10.794], [0.91, 6.389, 7.807], [8.326, 5.88, 12.227], [4.992, 9.318, 11.503], [0.956, 6.766, 6.208], [2.756, 7.378, 11.512], [6.154, 0.969, 8.073], [7.594, 1.298, 5.905], [10.492, 2.656, 8.617], [0.578, 3.699, 7.522], [7.835, 8.533, 10.493], [4.771, 2.62, 11.114], [1.738, 7.292, 10.235], [1.852, 10.207, 10.672], [9.18, 1.547, 6.244], [5.443, 10.012, 10.134], [6.654, 5.392, 6.498], [1.043, 4.221, 11.974], [2.248, 9.992, 12.27], [1.204, 1.643, 8.995], [1.574, 0.295, 13.428], [8.519, 7.418, 12.802], [5.51, 1.81, 12.265], [9.074, 4.355, 12.398], [7.882, 5.614, 7.504], [3.874, 9.891, 6.528], [2.011, 6.292, 8.993], [2.057, 8.376, 12.56], [6.274, 6.33, 10.022], [5.508, 2.968, 6.361], [3.028, 5.872, 12.01], [10.183, 0.298, 5.894], [0.75, 9.684, 6.457], [4.953, 0.424, 5.826], [7.704, 7.109, 9.778], [9.308, 1.839, 7.842], [2.443, 4.556, 11.287], [9.839, 0.235, 10.145], [3.444, 3.358, 11.597], [0.666, 5.363, 5.385], [6.073, 1.426, 6.508], [3.725, 6.947, 6.69], [9.153, 5.271, 6.659], [5.13, 4.514, 8.499], [2.233, 4.834, 9.686], [10.211, 3.436, 11.582], [10.303, 4.247, 6.2], [4.221, 5.457, 6.233], [10.007, 3.414, 9.968], [0.823, 0.119, 9.469], [7.914, 1.864, 11.345], [6.283, 4.767, 9.566], [3.804, 10.355, 8.092], [10.273, 1.922, 12.152], [2.442, 7.147, 5.754], [4.506, 8.368, 6.453], [0.769, 9.697, 8.09], [0.193, 8.203, 5.991], [7.898, 8.792, 12.127], [6.317, 9.14, 12.429], [7.91, 7.113, 8.154], [4.909, 0.551, 9.042], [4.229, 7.946, 11.146], [7.689, 4.542, 8.725], [4.338, 1.849, 9.779], [3.37, 6.848, 8.287], [3.907, 10.198, 12.356], [8.684, 6.116, 10.648], [9.16, 0.888, 11.488], [0.304, 6.641, 23.871], [0.296, 2.639, 22.303], [0.304, 5.164, 22.487], [3.802, 1.387, 23.884], [9.179, 9.134, 20.721], [1.99, 10.134, 18.728], [2.054, 5.491, 24.304], [0.106, 2.685, 20.172], [3.882, 3.783, 18.615], [5.842, 6.678, 19.609], [5.552, 4.051, 22.777], [5.554, 0.239, 24.31], [0.301, 1.384, 23.883], [7.3, 10.418, 22.489], [0.56, 0.859, 19.594], [1.999, 3.595, 20.531], [2.03, 8.982, 20.561], [7.204, 7.948, 16.816], [5.441, 5.097, 18.371], [4.037, 2.549, 20.178], [7.303, 6.64, 23.874], [3.799, 7.888, 22.296], [0.302, 10.419, 22.482], [7.069, 3.152, 12.829], [2.051, 2.681, 24.258], [7.298, 2.641, 22.298], [5.817, 5.28, 16.478], [9.242, 10.387, 18.928], [5.555, 7.93, 24.251], [7.302, 1.389, 23.882], [3.803, 10.415, 22.495], [2.052, 4.049, 22.782], [9.081, 3.902, 20.724], [3.654, 6.288, 18.344], [2.047, 10.133, 16.748], [5.427, 8.971, 20.656], [5.552, 9.302, 22.779], [9.051, 9.305, 22.768], [5.363, 5.53, 14.601], [2.143, 5.055, 18.893], [9.161, 0.407, 17.029], [3.803, 6.635, 23.879], [2.046, 7.933, 24.249], [9.045, 2.685, 24.26], [7.298, 7.89, 22.289], [0.333, 7.599, 20.11], [0.796, 6.486, 18.382], [9.053, 5.496, 24.301], [3.802, 5.164, 22.488], [8.857, 10.061, 12.432], [9.053, 7.936, 24.239], [3.854, 7.639, 20.099], [3.799, 2.637, 22.298], [2.051, 9.301, 22.774], [7.733, 2.077, 14.306], [3.346, 1.011, 19.18], [0.4, 8.064, 15.722], [7.438, 9.51, 18.927], [7.34, 7.972, 20.184], [9.054, 0.241, 24.299], [5.553, 5.489, 24.302], [8.924, 6.899, 19.531], [2.144, 6.384, 20.472], [7.271, 2.982, 20.163], [2.048, 0.239, 24.302], [5.815, 1.59, 19.904], [7.302, 5.168, 22.486], [0.305, 7.89, 22.285], [5.549, 2.682, 24.253], [9.05, 4.052, 22.783], [5.521, 4.036, 20.662], [0.192, 8.956, 18.556], [8.726, 1.774, 19.426], [0.381, 2.495, 16.095], [2.653, 7.593, 16.319], [9.419, 6.987, 17.015], [3.645, 6.335, 14.788], [3.575, 8.813, 18.503], [6.042, 1.408, 16.624], [0.48, 3.608, 18.38], [0.493, 3.836, 16.772], [8.078, 2.49, 16.6], [5.533, 3.582, 14.093], [0.267, 10.403, 15.316], [5.1, 9.083, 15.904], [7.297, 9.616, 14.899], [6.514, 8.474, 15.559], [7.105, 3.913, 18.427], [9.692, 4.618, 16.466], [1.764, 4.671, 16.666], [6.945, 5.33, 12.853], [6.359, 7.309, 14.572], [5.555, 0.789, 14.541], [5.402, 10.38, 18.255]]}, "run_times": ["melt and quench of 2 cells with the learned potential PET-MAD, 64 runs (166 atoms): 2,518 to 6,995 s each on 4 vCPUs (AMD EPYC, Intel Xeon).", "r²SCAN relaxation, 128 runs (166 atoms): 120 to 967 s each on 16 vCPUs (AMD EPYC, Intel Xeon).", "HSE06 single point, 4 runs (166 atoms): 465 to 1,938 s each on 16 vCPUs (AMD EPYC, Intel Xeon)."]}